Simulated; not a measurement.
{"film": "amorphous In–Zn oxide (In:Zn = 5:1)", "defect": "one F in place of an O", "series": "F atoms in place of O in amorphous In–Zn oxide (In:Zn = 5:1), from site to site", "method": "Plane-wave PAW DFT in our DFT code, at the one k-point (¼, ¼, ¼) and at the film's own fixed lattice. r²SCAN found the structures, with the middle of a smooth cutoff at 330 eV in the searches and then at 540 eV. HSE06, DD-PBE0 and HISS are single points at those structures, at 510 eV. DD-PBE0 has 1/ε∞ = 0.244 of exact exchange, by the film's calculated ε∞, and HISS is a double range-separated hybrid. An even number of electrons was relaxed without spin, and then tested for a lower magnetic state in r²SCAN, but not in the hybrids. \"HSE06, relaxed\" is no single point, but has each structure converged again in HSE06. At each charge DFT relaxed starting structures about the site. Where a first round of those gave a form of the wanted sort, with an even number of electrons, a learned potential proposed more. The lowest form of that sort was taken, which needn't be the lowest in the cell. Where hops were searched, it then settled, step by step, into any lower minimum that it reaches with its charge kept, either over less than 0.2 eV or, if that minimum is no hop away, by a way no higher than its lowest hop. The film wasn't annealed about it. At +1 it's the ion F⁻ at the chosen O's site, or within 2.5 Å of it. At −1, r²SCAN searched for a form that traps two further electrons on metals, of which one lies within 4.2 Å of that site or of the ion. Where there is none, or the level (+1/−1) lies over the conduction edge, it's a shallow donor as far as this search shows, and any such trap is at most metastable. Its starts had the ion at or beside its site, so that form and level are for an ion that has had no time to diffuse away. Parting into a neutral vacancy and a distant ion is often lower, and is estimated apart, where both were calculated. That adds the vacancy's formation energy to that of the added ion that is its cell's lowest in r²SCAN, with no interaction or barrier. Charge 0 wasn't searched, since all three traps of one electron that we tested gave it to the band in a larger cell. A formation energy has the Fermi level at the same method's conduction edge, counts F from ½F₂ and O from ½O₂ at rest, and has Kumagai and Oba's correction for a charge's images. A level (q/q′) is the Fermi level at which those charges' lowest forms tie. Unless they say otherwise, levels are counted from the same method's conduction edge in the perfect cell, with its atoms at rest, so a positive one is in the band. The valence edge is that cell's highest filled level, and a level under it means that the holes would rather be in the band. Two charges' forms may lie at different places, and what is calculated from both then includes the energy of that move. The edges are from a 2×2×2 mesh through Γ. Electrons that spread over more than a quarter of the atoms are the band's, and give no value. Atoms' charges and spins, lengths and harmonic wavenumbers are r²SCAN's, the last with all but the defect's own atoms held. A free energy adds the ideal gases, those atoms' modes and an O₂'s spin states, less the chosen O's three modes for each O of the film that those atoms include or replace, and no other change in the film's vibrations or edges. To see whether the glass itself had relaxed, each of r²SCAN's forms was undone and relaxed, which can miss a gain. A form one hop away wasn't, and may include one. It's the end of a hop that was recorded, and others may end lower. In, Ga and Zn count as bonded to O, F or N within 2.65, 2.35 and 2.5 Å, and to Cl within 0.35 more. Two anions are bonded within 2.1 Å, or 2.3 with Cl. A metal's count of O leaves out an added O₂. Its bond to O is broken or made if it passes that length by 0.15 Å on both sides. Coordinates are in Å from the middle of the defect's anions, or from the O that has most of a lone hole, as are a form's distances to the chosen site and to other forms. The film's change leaves out any atom that is added or taken out, with its bonds.", "film's_making": "The film is modelled by 7 cubic, periodic and stoichiometric cells of 174 atoms, with no surface and no hydrogen of their own. A learned potential cooled each from a melt, at 30 K/ps from 1,900 to 700 K, at no pressure. Most compositions were cooled more slowly, but those like this one then tend to crystallise. 1 more of this film's cells was dropped for beginning to crystallise. r²SCAN relaxed the cells to zero pressure, though a cube keeps a shear stress of about 1 GPa, and aged them: it put a vacancy (neutral, and +2) or a proton at each O, or a hydride beside each metal atom, relaxed, undid that and relaxed again, and kept any form that was over 0.04 eV lower with no O–O or metal–metal bond. A wider search can still find lower ones. A sputtered or ALD film isn't made so, and its structure may differ.", "known_errors": "At 30 sites of ten such defects in three compositions, r²SCAN's search was repeated with up to twice the starts and other random shakes. Of their 55 forms, 51 kept their energy within 0.05 eV. The other four differed by 0.3 to 0.5 eV (20 to 35% of r²SCAN's mean gap), two each way, so a search can miss a lower form. The two that fell were among the five traps beside F or Cl, so the level (+1/−1) may well be too high, there by 0.15 eV. In cells four times as large, relaxed again in r²SCAN at the lower cutoff and with no new search, 55 formation energies moved by 0.13 eV, and 39 levels by 0.12 (root mean squares; both about 9% of that gap). Those of charged added O, of two holes and of two trapped electrons moved by up to 0.5. At the same structures, 16 r²SCAN levels differed in VASP by 0.04 eV, and 47 formation energies by 0.08 (root mean squares; 3 and 6% of that gap). From each method's conduction edge, 27 two-electron levels of added O, and of N, F or Cl in an O's place, lay on average 0.60 eV higher in r²SCAN than in the RPA with G₀W₀'s edge, and 0.42 higher in HSE06 (20 and 14% of G₀W₀'s gap). DD-PBE0's and HISS's differed from the RPA's by 2 and 4% of it (root mean squares).", "lab_check": "No energy or level of this defect in an amorphous film was compared with a measurement, so those and their trends with composition are unchecked. In crystals, the enthalpies of making ZnF₂ and GaF₃ from their metals' oxides and F₂, with O₂ given off, were compared with measured ones, at 298 K and with r²SCAN's harmonic modes. HSE06's were 2.5% off (0.05 eV for each F; a root mean square), within our bar of 0.2 eV, r²SCAN's and DD-PBE0's 3%, and HISS's 6%. In crystalline In₂O₃ and ZnO, r²SCAN's search found no form that traps further electrons. That agrees with measured films of In₂O₃ and (Mg,Zn)O, in which F is a shallow donor, though most of their F gives no carrier. HSE06's gap of amorphous InGaZnO₄ is 21% under measured ones, and DD-PBE0's and HISS's are 8 to 9% over.", "cell": {"atoms": "In60 Zn12 O102", "side_Å": 13.24, "film's_density_g/cm³": 6.63}, "site": "cell 5, site 113 (In3), an O that was chosen at random, apart from its cell's others, though its defect then led to a lower form of the cell", "that_O_in_the_perfect_film": {"its_metals_(and_how_many_O_each_has)": "In at 2.04 Å (5 O), In at 2.06 Å (6 O), In at 2.08 Å (6 O)", "Bader_charge_e": -1.26, "electron's_potential_energy_over_the_mean_at_O_eV": 0.3, "atoms_within_3.5_Å_of_it_xyz": "O 0.00 0.00 0.00; In -0.01 0.74 1.90; In -0.16 -1.78 -1.02; In -1.74 0.94 -0.66; O -0.83 2.39 0.67; O -0.84 -2.66 0.75; O 0.18 1.97 -2.16; O 2.06 -2.01 -0.80; O -2.34 -1.11 -1.62; O 0.16 -0.72 -3.02; O -3.08 -0.11 0.71; Zn -2.21 -1.71 1.66; O 1.80 1.59 2.46"}, "cell's_gap_eV": {"r²SCAN": 0.87, "HSE06": 1.91, "DD-PBE0": 2.54, "HISS": 2.81, "HSE06, relaxed": 1.97}, "calculated_static_permittivity_in_the_correction": 15.4, "charges": [{"charge": "+1", "starting_structures": "25, of which 1 went to another place or bonding", "it_is": "a fluoride ion", "its_anions": [{"atom": "F", "its_metals_(and_how_many_O_each_has)": "Zn at 2.07 Å (4 O), In at 2.18 Å (4 O)", "Bader_charge_e": -0.8}], "from_the_chosen_site_Å": 2.31, "film's_change": {"furthest_move": "O by 1.88 Å", "move_over_0.5_Å": "1 O", "bonds_broken": "1 In–O", "bonds_made": "2 In–O and 1 Zn–O"}, "atoms_within_3.5_Å_xyz": "F 0.00 0.00 0.00; Zn 1.27 -1.42 0.80; In -0.43 0.19 -2.13; O -2.08 1.20 -1.26; O -0.18 -2.73 0.03; O 1.62 -0.45 -2.26; O 2.59 0.11 1.25; O 0.21 2.72 1.10; In -2.20 -2.29 -0.42; In -1.60 2.78 -0.01; O -1.84 -1.33 -2.29; In 1.55 1.66 2.38; In -2.03 0.00 2.73; O -0.28 0.92 3.26; O -2.76 -1.42 1.41; O 0.94 -2.01 2.67", "its_own_atoms'_wavenumbers_cm⁻¹": [338, 254, 160], "formation_energy_eV": {"r²SCAN": -2.18, "HSE06": -1.98, "DD-PBE0": -1.69, "HISS": -1.51, "HSE06, relaxed": -1.94}, "of_which_the_images'_correction_in_r²SCAN_eV": 0.07, "to_add_for_a_free_energy_eV": {"against": "1 bar of F₂ and 0.2 bar of O₂", "100 °C": -0.08, "250 °C": -0.12}}, {"charge": "−1", "starting_structures": "38, of which 24 shared their charge with a band, or had no bond to hold it", "it_is": "a fluoride ion, with two electrons trapped near it", "its_anions": [{"atom": "F", "its_metals_(and_how_many_O_each_has)": "Zn at 2.08 Å (4 O), In at 2.15 Å (4 O)", "Bader_charge_e": -0.81}], "trapped_electrons": {"of_the_highest_filled_level": "In with 4 O has 18% (and gains 0.56 e), In with 5 O has 8% (and gains 0.29 e), In with 5 O has 6% (and gains 0.22 e)", "closest_of_those_metals": "In–In at 2.97 Å, against 3.09 in the perfect film"}, "from_the_chosen_site_Å": 2.48, "film's_change": {"furthest_move": "In by 0.30 Å"}, "atoms_within_3.5_Å_xyz": "F 0.00 0.00 0.00; Zn 1.17 -1.52 0.82; In -0.56 0.03 -2.08; O 1.50 -0.59 -2.24; O -2.16 1.16 -1.28; O -0.28 -2.77 0.05; O 2.51 -0.01 1.28; O 0.09 2.63 1.13; In 1.38 1.52 2.39; In -1.73 2.69 0.03; O -2.02 -1.45 -2.17; O -0.48 0.77 3.24; In -2.20 -0.25 2.53; In 3.35 -0.17 -0.74; In -2.41 -2.47 -0.22", "its_own_atoms'_wavenumbers_cm⁻¹": [340, 261, 160], "trapped_electrons'_Kohn–Sham_level_from_the_conduction_edge_eV": {"r²SCAN": 0.16, "HSE06": -0.21, "DD-PBE0": -0.8, "HISS": -0.58, "HSE06, relaxed": -0.41}, "formation_energy_eV": {"r²SCAN": -0.03, "HSE06": -0.04, "DD-PBE0": -0.31, "HISS": -0.06, "HSE06, relaxed": -0.1}, "of_which_the_images'_correction_in_r²SCAN_eV": 0.06, "to_add_for_a_free_energy_eV": {"against": "1 bar of F₂ and 0.2 bar of O₂", "100 °C": -0.08}}], "between_the_charges'_forms_in_r²SCAN_Å": {"+1 and −1": 0.2}, "levels_from_the_conduction_edge_eV": {"(+1/−1)": {"r²SCAN": 1.07, "HSE06": 0.97, "DD-PBE0": 0.69, "HISS": 0.73, "HSE06, relaxed": 0.92}}, "stablest_of_these_charges_at_the_conduction_edge,_before_any_hop": {"r²SCAN": "+1", "HSE06": "+1", "DD-PBE0": "+1", "HISS": "+1", "HSE06, relaxed": "+1"}, "those_methods_agree_on_it": true, "notes": ["Adding this defect and undoing it lowered the cell by 0.45 eV in r²SCAN, so the search began again from the lower cell, in which the chosen O may have moved, and all values are counted from that.", "At charge +1, this is the form into which it settled while its hops were searched, 0.37 eV under the first search's lowest in r²SCAN. ", "At charge −1 the ion lies 2.5 Å from its site, so that form may be better seen as an added ion near a neutral vacancy.", "At charge +1, it settled outside the places or the bonding that were searched, and the values are for where it went.", "At charge −1, in r²SCAN and HSE06, the highest filled level lies over the conduction edge or within 0.3 eV of it, so in a larger cell the band may take its electrons.", "In r²SCAN, HSE06, DD-PBE0, HISS and relaxed HSE06 it's a shallow donor here, unless the ion can leave its site behind, and this form at −1 is at most metastable."], "note_on_the_runs": "A run of rough relaxations has up to four, with the time of all and the steps of the longest.", "run_times": ["rough r²SCAN relaxations of a search, in our DFT code, 75 runs (174 atoms): 79 to 2,279 s each on 4 vCPUs (AMD EPYC, Intel Xeon).", "relaxations with a learned potential, and not DFT, 2 runs (174 atoms): 6 to 7 s each on one shared H100.", "r²SCAN relaxation and single point, in our DFT code, 5 runs (174 atoms): 229 to 638 s each on 8 vCPUs (AMD EPYC, Intel Xeon).", "single points in HSE06, DD-PBE0, HISS, with the search for lower states, in our DFT code, 4 runs (174 atoms): 39 to 44 s each on one H100.", "HSE06 relaxation and single point, in our DFT code, 4 runs (174 atoms): 22 to 33 s each on one H100.", "r²SCAN force constants by finite differences, in our DFT code, 4 runs (174 atoms): 187 to 322 s each on 8 vCPUs (AMD EPYC, Intel Xeon).", "the molecule F₂ in each method, with its modes, in our DFT code (2 atoms): 262 s on 8 vCPUs (AMD EPYC 9755).", "the molecule O₂ in each method, in our DFT code (2 atoms): 76 s on one H200.", "rough r²SCAN relaxations of a search, in our DFT code (174 atoms): 108 s on 8 vCPUs (AMD EPYC).", "single points in r²SCAN, HSE06, DD-PBE0, HISS, with the search for lower states, in our DFT code (174 atoms): 131 s on one H100.", "single points in HSE06, with the search for lower states, in our DFT code (174 atoms): 47 s on one H100."]}